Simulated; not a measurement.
{"subject": "a clean grain boundary", "material": "Os (hcp)", "boundary": "(11-22)[1-100] symmetric tilt boundary", "method": "Plane-wave PAW DFT in our DFT code, at 0 K, without vibrations or spin–orbit coupling. The cell is a periodic bicrystal of 44 atoms, with two equivalent boundaries about 13 Å apart. r²SCAN relaxed its atoms (to 0.01 eV/Å, from a shaken start in place of the program's test for saddles) and its third vector, with the other two held at r²SCAN's bulk lattice. The boundary's energy is the bicrystal's excess over the perfect crystal, on the same k-points in the plane. The work of separation is the energy to part one boundary into two faces in the same repeat, so it has no plastic work and no larger reconstruction. The faces are as the cut leaves them, and may keep part of the boundary. r²SCAN relaxed the faces on a coarser mesh, and their energy is on the bicrystal's. The values in PBEsol and RPBE are single points on r²SCAN's structures, scaled evenly to each method's own bulk volume. The bicrystal's mesh has 140 k-points, a Gaussian smearing of 0.15 eV is extrapolated to none, and the smooth cutoff's middle is 540 eV in r²SCAN, 450 eV in PBEsol and 450 eV in RPBE. The search for lower electronic states was on for these energies.", "search": "Potentials only proposed the structures. 888 trials, many with annealing, varied the grains' slide and the boundary's number of atoms, in repeats of up to 3 coincidence cells. Most ran on the learned potential NEP89, and the learned potential PET-MAD ranked the best. The first two searches, which were independent, ended on the same energy. No other form came close on the potential, and r²SCAN relaxed this one. The cut is the weakest that the potential found among 33 flat and wavy ones, with the two weakest compared in r²SCAN.", "lab_check": "This sort missed its lab check, of clean boundaries in metals. The median of three of our higher-energy boundaries stood for a polycrystal. The energies were measured hot, and ours are at 0 K. Works of separation are unchecked.", "our_tests": "These are of samples from all our crystals. Of 62 boundaries searched again, about three times as long and from other seeds, 4 fell by 3 to 5% in energy and no other by over 1%. In 30, grains 1.7 times as thick changed the energy by 1.3% on average (at most 6.5%), and the excess volume by 0.03 Å (10% of its mean). Relaxing 13 again, with no symmetry and the program's own tolerances and test for saddles, left 12 within 0.5%, while one grain of the other transformed. On six, VASP's r²SCAN was within 3% of our DFT code's in the work of separation, and in the energy within 4%, or 0.003 J/m² for a twin of 0.02.", "geometry": {"relation": "The upper grain is the lower one turned by 180° about the boundary's normal.", "disorientation_deg": 65, "lower_grain's_directions": {"x": "[1-100]", "y": "[11-2-3]"}, "r²SCAN_lattice_constants_A": [2.738, 2.738, 4.318], "in_series": ["symmetric tilt about [1-100], at 115° (the tilt angle, which is 0° on (0001))", "twins by 180° about the boundary's normal"]}, "boundary_energy_J_m2": {"r²SCAN": 0.894, "PBEsol": 0.945, "RPBE": 0.831}, "work_of_separation_J_m2": {"r²SCAN": 7.27, "PBEsol": 7.6, "RPBE": 6.29}, "agreement": "The methods agree on the sign of the boundary's energy, and span 13% of r²SCAN's value. The methods agree on the sign of the work of separation, and span 18% of r²SCAN's value.", "r²SCAN_plain_faces": {"about": "r²SCAN relaxed the perfect crystal's slab, 14 Å thick or more and in its smallest repeat, at the flat cut on this plane that the potential found weakest. Where the grains' planes differ, it's the mean of their two slabs. The work to those faces is the work of that cleaving less the boundary's energy.", "work_of_cleaving_the_perfect_crystal_J_m2": 8.14, "work_of_separation_to_those_faces_J_m2": 7.25}, "r²SCAN_form": {"about": "A bond joins atoms within 3.28 Å. An atom is disturbed if its nearest shells, of twelve or more atoms, lie, as a root mean square, over a tenth of the shortest bond from their places in either grain. A hole's radius is the distance from its middle to the nearest nucleus. Counts are for one boundary.", "excess_volume_A3_per_A2": 0.14, "repeat_in_coincidence_cells": 1, "repeat's_area_A2": 24.2, "the_boundary's_plane_is": "a mirror", "disturbed_atoms_per_nm2": 24.7, "net_bonds_missing_per_nm2": 8.2, "bonds_cut_in_separation_per_nm2": 49.5, "shortest_distances_A": {"bicrystal": {"Os–Os": 2.55}, "bulk": {"Os–Os": 2.68}}, "roomiest_hole's_radius_A": {"bicrystal": 2.06, "bulk": 1.91}}, "r²SCAN_sites": {"about": "The 2 most disturbed of the boundary's unlike sites, and then the bulk's.", "columns": ["element", "height_over_the_boundary_A", "in_each_repeat", "bonds", "shortest_bond_A", "mean_bond_A", "voronoi_volume_A3", "bader_charge_e"], "rows": [["Os", 0.0, 2, 12, 2.69, 2.74, 14.8, -0.01], ["Os", 1.27, 4, 11, 2.55, 2.69, 14.4, 0.01], ["Os", "bulk", null, 12, 2.68, 2.71, 14.0, 0.0]]}, "r²SCAN_structure": {"about": "The relaxed bicrystal, in Cartesian Å. One boundary lies at z = 12.85, and the other at about 0.", "cell": [[4.742, 0.0, 0.0], [0.0, 5.113, 0.0], [0.0, 0.0, 25.706]], "atoms": ["Os 0.77 4.91 0.00", "Os 1.61 2.36 0.00", "Os 3.14 0.55 1.27", "Os 3.97 3.10 1.27", "Os 1.60 3.82 2.35", "Os 0.77 1.26 2.35", "Os 3.95 4.56 3.56", "Os 3.16 2.00 3.56", "Os 1.58 0.17 4.68", "Os 0.79 2.73 4.68", "Os 3.95 0.92 5.86", "Os 3.16 3.48 5.86", "Os 0.79 4.19 6.99", "Os 1.58 1.64 6.99", "Os 3.16 4.94 8.17", "Os 3.95 2.38 8.17", "Os 0.79 0.55 9.30", "Os 1.58 3.11 9.30", "Os 3.97 3.85 10.51", "Os 3.14 1.29 10.51", "Os 1.60 4.57 11.58", "Os 0.77 2.01 11.58", "Os 3.98 0.20 12.85", "Os 3.14 2.75 12.85", "Os 1.60 4.57 14.13", "Os 0.77 2.01 14.13", "Os 3.14 1.29 15.20", "Os 3.97 3.85 15.20", "Os 0.79 0.55 16.41", "Os 1.58 3.11 16.41", "Os 3.16 4.94 17.53", "Os 3.95 2.38 17.53", "Os 0.79 4.19 18.71", "Os 1.58 1.64 18.71", "Os 3.95 0.92 19.85", "Os 3.16 3.48 19.85", "Os 1.58 0.17 21.03", "Os 0.79 2.73 21.03", "Os 3.95 4.56 22.15", "Os 3.16 2.00 22.15", "Os 0.77 1.26 23.36", "Os 1.60 3.82 23.36", "Os 3.14 0.55 24.43", "Os 3.97 3.10 24.43"]}, "run_times": ["search for the boundary's low forms, on the learned potential NEP89 (in LAMMPS) and the learned potential PET-MAD, 2 runs: 391 to 490 s each on 16 vCPUs (AMD EPYC).", "r²SCAN relaxation of the bulk, in our DFT code (2 atoms): 34 s on 16 vCPUs (AMD EPYC).", "r²SCAN relaxation of one form of the boundary, with single points of it and of the perfect crystal, in our DFT code (44 atoms): 228 s on 16 vCPUs (Intel Xeon 6975P-C).", "r²SCAN single points of the bicrystal and the perfect crystal, in our DFT code (44 atoms): 394 s on 16 vCPUs (AMD EPYC).", "search for the weakest cut, on the learned potential PET-MAD (44 atoms): 43 s on 16 vCPUs (AMD EPYC).", "r²SCAN relaxation and single point of the cleaved cell, in our DFT code, 3 runs (26 to 44 atoms): 382 to 1,055 s each on 16 vCPUs (AMD EPYC 9755, Intel Xeon).", "PBEsol relaxation of the bulk, in our DFT code (2 atoms): 21 s on 16 vCPUs (AMD EPYC).", "PBEsol single points of the bicrystal and the perfect crystal, in our DFT code (44 atoms): 297 s on 16 vCPUs (AMD EPYC).", "PBEsol single point of the cleaved cell, in our DFT code (44 atoms): 186 s on 16 vCPUs (AMD EPYC).", "RPBE relaxation of the bulk, in our DFT code (2 atoms): 18 s on 16 vCPUs (AMD EPYC).", "RPBE single points of the bicrystal and the perfect crystal, in our DFT code (44 atoms): 223 s on 16 vCPUs (Intel Xeon).", "RPBE single point of the cleaved cell, in our DFT code (44 atoms): 252 s on 16 vCPUs (Intel Xeon).", "search for the perfect crystal's weakest flat cut, on the learned potential PET-MAD (26 atoms): 22 s on 8 vCPUs (AMD EPYC)."]}